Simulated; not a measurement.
{"formula": "Hf3V8W", "space_group": "P3m1", "property": "electric field gradients and quadrupole couplings", "method": {"name": "r²SCAN", "program": "dft", "known_error": "In our tests on 74 crystals, 83 quadrupole couplings of various elements lay typically 10% from the measured ones, and within 25% four times in five, though small ones can be far off."}, "notes": ["The gradients are for atoms at rest. Vzz is the tensor's principal value of largest size. A coupling is the size of eQVzz/h, for the isotope's tabulated quadrupole moment Q (Stone, IAEA, INDC(NDS)-0833, 2021). A site's number counts its element's sites in the structure's order.", "Spin–orbit coupling is left out, which can move the gradients at and beside Hf and W. In our tests it moved some heavy elements' by next to nothing, and Bi's in Bi₂Se₃ by over half.", "We haven't compared a gradient at W with measurement, so the known error doesn't cover it."], "caution": "Some of these results are doubtful; see the notes after them.", "values": {"sites": {"Hf1": {"Vzz_1e21_V_per_m2": 7.41, "asymmetry": 0.0, "isotope": "177Hf", "quadrupole_coupling_size_MHz": 604, "highest_NQR_line_MHz": 129}, "Hf2": {"Vzz_1e21_V_per_m2": 0.71, "asymmetry": 0.0, "isotope": "177Hf", "quadrupole_coupling_size_MHz": 57.5, "highest_NQR_line_MHz": 12.3}, "Hf3": {"Vzz_1e21_V_per_m2": -4.48, "asymmetry": 0.0, "isotope": "177Hf", "quadrupole_coupling_size_MHz": 365, "highest_NQR_line_MHz": 78.3}, "V1": {"Vzz_1e21_V_per_m2": 2.32, "asymmetry": 0.0, "Vzz_axis": "along c", "isotope": "51V", "quadrupole_coupling_size_MHz": 2.91, "highest_NQR_line_MHz": 0.624}, "V2": {"Vzz_1e21_V_per_m2": 6.1, "asymmetry": 0.0, "Vzz_axis": "along c", "isotope": "51V", "quadrupole_coupling_size_MHz": 7.66, "highest_NQR_line_MHz": 1.64}, "V3": {"Vzz_1e21_V_per_m2": 1.72, "asymmetry": 0.07, "Vzz_axis": "at 35° to its shortest bond (to V)", "isotope": "51V", "quadrupole_coupling_size_MHz": 2.16, "highest_NQR_line_MHz": 0.463}, "V4": {"Vzz_1e21_V_per_m2": -1.95, "asymmetry": 0.53, "Vzz_axis": "at right angles to c", "isotope": "51V", "quadrupole_coupling_size_MHz": 2.45, "highest_NQR_line_MHz": 0.509}, "W": {"Vzz_1e21_V_per_m2": -2.38, "asymmetry": 0.0}}}, "structure": {"cell": {"a": 5.114, "c": 8.226}, "sites": [["Hf", "1a", 0, 0, 0], ["Hf", "1a", 0, 0, 0.3789], ["Hf", "1b", "1/3", "2/3", 0.5111], ["V", "1c", "2/3", "1/3", 0.4423], ["V", "1c", "2/3", "1/3", 0.9398], ["V", "3d", 0.4962, 0.5038, 0.183], ["V", "3d", 0.8359, 0.1641, 0.6975], ["W", "1b", "1/3", "2/3", 0.8808]], "relaxed_in": "r²SCAN", "starting_structure": "a calculated one from the Alexandria database"}, "ground_state": {"method": "r²SCAN", "program": "dft", "energy_above_hull_meV_per_atom": 33, "magnetic_order": "none"}, "notes_on_the_results": {"notes": ["By Löwdin's projections, V1's d orbitals hold 4.02 electrons, and dxy + dx²−y² − (dxz + dyz)/2 − dz² is −0.14, with z along the axis of Vzz; V2's d orbitals hold 4.05 electrons, and dxy + dx²−y² − (dxz + dyz)/2 − dz² is −0.27, with z along the axis of Vzz; V4's d orbitals hold 4.02 electrons, and dxy + dx²−y² − (dxz + dyz)/2 − dz² is +0.09, with z along the axis of Vzz. These counts move charge from anions to cations, so they compare only between sites with like neighbours, and to about 0.03 electron. A positive imbalance makes Vzz more positive, but uneven p orbitals, which aren't counted, often outweigh it.", "At Hf1, Hf2, Hf3 and W, a coarser mesh of k-points may change the gradient by up to a quarter, or by 0.04 × 10²¹ V/m² where it is small."]}, "run_times": {"this_property": ["r²SCAN single point with electric field gradients (12 atoms, 1,352 k-points): 54 s on 16 vCPUs (Intel Xeon).", "r²SCAN single point with electric field gradients (12 atoms, 576 k-points): 1.8 min on 4 vCPUs (Intel Xeon).", "r²SCAN single point (12 atoms, 576 k-points): 2.1 min on 4 vCPUs (Intel Xeon).", "Together these used 30 vCPU-minutes."]}}